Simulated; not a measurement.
{"formula": "K5Y2Si4O13F", "space_group": "P2_1/m", "property": "point defect", "of": {"defect": "F on O's site", "site": ["O", "2e", 0.7195, 0.25, 0.4921]}, "method": {"name": "r²SCAN supercell at one k-point, searched from several starting structures in PBEsol, corrected for its size, and set against HSE06's band edges", "program": "VASP 6.6.1, with our DFT code for the band edges and the permittivity, and pydefect 0.10.1 for the correction"}, "notes": ["The remaining notes are on the crystal's structure and ground state.", "The gap in r²SCAN is typically 20 to 30% too narrow, by our tests."], "caution": "Some of these results are doubtful; see the notes after them.", "values": {"host_band_gap_eV": 6.17, "stable_charges": [1, -1], "transition_levels": [{"charges": "+1/-1", "above_valence_band_eV": 4.72, "below_conduction_band_eV": 1.46}], "formation_energy_with_fermi_level_at_valence_band_top_eV": {"+1": -2.92, "0": 2.52, "-1": 6.52}, "formation_energy_with_fermi_level_in_mid_gap_eV": 0.17, "growth_for_these_energies": {"favours_the_defect": "most", "chemical_potentials_from_elements_at_0_K_eV": {"F": -5.07, "O": -4.67}, "in_equilibrium_with": ["elemental Si", "solid K₂YF₅ from the Materials Project", "solid K₃YSi₂O₇ (structure by analogy)", "solid K₉Y₃Si₁₂O₃₂F₂ from the Materials Project"]}, "opposite_growth": {"chemical_potentials_from_elements_at_0_K_eV": {"F": -3.43, "O": -1.1}, "in_equilibrium_with": ["O₂ gas at 1000 K and 1 bar", "solid Y₂SiO₅ from the Materials Project", "solid K₃YSi₂O₇ (structure by analogy)", "solid K₉Y₃Si₁₂O₃₂F₂ from the Materials Project"], "adds_to_formation_energy_eV": 1.92}}, "structure": {"cell": {"a": 7.145, "b": 5.779, "c": 17.972, "beta": 92.45}, "sites": [["K", "2e", 0.0246, 0.25, 0.2502], ["K", "2e", 0.2932, 0.25, 0.6838], ["K", "2e", 0.2984, 0.25, 0.4949], ["K", "2e", 0.6284, 0.25, 0.8049], ["K", "2e", 0.7687, 0.25, 0.0107], ["Y", "2e", 0.0944, 0.25, 0.8691], ["Y", "2e", 0.8303, 0.25, 0.6099], ["Si", "2e", 0.2129, 0.25, 0.0766], ["Si", "2e", 0.4615, 0.25, 0.3261], ["Si", "2e", 0.5836, 0.25, 0.168], ["Si", "2e", 0.8362, 0.25, 0.4166], ["O", "2e", 0.1806, 0.25, 0.9865], ["O", "2e", 0.431, 0.25, 0.2343], ["O", "2e", 0.446, 0.25, 0.0917], ["O", "2e", 0.6891, 0.25, 0.3413], ["O", "2e", 0.7195, 0.25, 0.4921], ["O", "4f", 0.0441, 0.5161, 0.5929], ["O", "4f", 0.1268, 0.0179, 0.1126], ["O", "4f", 0.2931, 0.5173, 0.8283], ["O", "4f", 0.3739, 0.0146, 0.3558], ["F", "2e", 0.9592, 0.25, 0.742]], "relaxed_in": "r²SCAN", "starting_structure": "a calculated one from the Materials Project"}, "ground_state": {"method": "r²SCAN", "program": "our DFT code", "energy_above_hull_meV_per_atom": 0, "magnetic_order": "none"}, "notes_on_the_results": {"notes": ["Charges from +1 to −1 were calculated, in a supercell of 100 atoms whose images lie 9.2 Å apart. There, at one mean-value k-point, away from Γ, VASP relaxed 13 defect structures with PBEsol, and then, with r²SCAN, the best at each charge that the defect held. A relaxation stops, often at its first step in the second functional, once it is predicted to gain under 4 meV more in the first or 8 meV in the second, and that gain is counted. One that runs out of steps may have up to 50 meV left. The size correction (after Kumagai and Oba) uses a static permittivity of 8.1 to 11.4 by axis. Of three sites it is on the one that is lowest at a charge of +1, by 0.07 and 1.43 eV in PBEsol. Its other charges were started only there, and on another site its levels may differ. Of the nine sites that O has, only three were calculated.", "Aligned by the mean electrostatic potential, HSE06's valence-band top lies 0.78 eV below r²SCAN's, and its conduction-band bottom 0.21 eV above r²SCAN's, whose gap is 5.18 eV with the supercell's settings. Unless it is said below, a deep level stays put while those edges move, so its depth changes by that edge's shift.", "The level (+1/−1) takes more than one electron at once (negative U), and there the charge 0 lies 0.72 eV higher.", "At a charge of +1, it has 1 Si at 1.69 Å and 1 Y at 2.48 Å, where O had 1 Si at 1.62 Å and 1 Y at 2.23 Å. At a charge of −1, it has 1 Y at 2.19 Å, 2 K at 2.47 to 2.69 Å and 1 O at 2.58 Å, where O had 1 Si at 1.62 Å and 1 Y at 2.23 Å (of which 1 Si is now 3.31 Å away), and lies 1.8 Å off the site.", "F₂ and O₂ are taken as no richer than at 1000 K and 1 bar, and all else is at 0 K. With the Fermi level less than 2.92 eV above the valence-band top its energy is below zero, so it would form until it had pushed the Fermi level back.", "Only the nearest neighbours are listed, so longer bonds may be left out. HSE06 often makes so wide a gap too narrow, by a few tenths of an eV or, in the widest, by over 2 eV, so levels may lie further from one edge or both than is given, and one just inside the true gap may be missed. The edges' error also passes into the formation energies of charged states, and of those with a shallow or localised carrier."], "on_the_method": {"known_error": "This sort of defect wasn't checked systematically, but donors' levels deeper than 0.1 eV were 0.4 eV from measured ones on average, and anion vacancies' 0.6 eV; formation energies were 0.5 eV off for Schottky and Frenkel pairs, nearly all in halides, and a like calculation of neutral oxygen vacancies was 0.8 eV off."}}, "run_times": {"this_property": ["Our DFT code, r²SCAN single point (50 atoms, 12 k-points): 25 s on 4 vCPUs (AMD EPYC).", "Our DFT code, HSE06 single point (50 atoms, 8 k-points): 61 s on 32 vCPUs (AMD EPYC).", "Our DFT code, r²SCAN single point with band energies (50 atoms, 24 k-points, bands at 4 k-points): 12 s on 16 vCPUs (AMD EPYC).", "Our DFT code, r²SCAN DFPT Γ-point phonons, permittivity and Born charges with their ground state (50 atoms, 12 k-points, further k-points of its own for the field's response): 2.6 min on 16 vCPUs (AMD EPYC).", "pydefect, finite-size charge corrections, 15 runs: 2 to 5 s each on 4 vCPUs, summing to 39 s.", "Its runs, timed or not, include those on the perfect crystal, and any on an element, but not those behind its hull of competing phases."]}}